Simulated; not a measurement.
{"formula": "Sr6Cu(CN2)2N3", "space_group": "P2_1/c", "property": "Seebeck coefficient against doping and temperature", "of": {"carriers": "electrons"}, "method": {"name": "Boltzmann equation at a constant relaxation time, on HSE06's bands with spin–orbit coupling, as our own script fitted them to its levels and r²SCAN's", "program": "The DFT code and BoltzTraP2 26.3.1", "known_error": "In our only tests with gaps over 1 eV in r²SCAN, on three oxides and TiCoSb, whose gaps reach 2.2 eV, it fell short of all 14 measured coefficients, typically by a third. Our checks add no k-points between the lines that a note describes, so a value can occasionally be off by several times what they show, above all where many bands cross near an edge, as in a supercell."}, "notes": ["Each mass is that of one parabolic band with as many electrons and the same conductivity or Seebeck coefficient.", "The values without an axis are for grains of all orientations side by side. In so low a symmetry the axes are the conductivity's principal ones, which are found anew at each doping and temperature.", "While one sign of carrier conducts, the coefficient depends on how the relaxation time changes with energy, and not on its length. The second set of values has scattering in proportion to the density of states, which in doped crystals missed measurements by more, nearly always falling short, and sometimes had the wrong sign.", "The highest power factor is sought among the dopings of 10¹⁷ to 10²¹ per cm³ that give the coefficient the carriers' own sign, and leave the Fermi level within 0.5 eV of the gap.", "Doping only moves the Fermi level in the static crystal's bands, which is crude at 10²¹ per cm³. Phonon drag and polarons are left out, and whether the crystal can be so doped or so heated isn't calculated.", "The remaining notes are on the crystal's structure and ground state.", "The gap in r²SCAN is typically 20 to 30% too narrow, by our tests."], "structure": {"cell": {"a": 3.847, "b": 9.885, "c": 14.662, "beta": 92.04}, "sites": [["Sr", "4e", 0.0075, 0.0723, 0.6092], ["Sr", "4e", 0.467, 0.2458, 0.4446], ["Sr", "4e", 0.4683, 0.1022, 0.1666], ["Cu", "2a", 0, 0, 0], ["C", "4e", 0.1703, 0.7282, 0.7165], ["N", "2d", 0.5, 0, 0.5], ["N", "4e", 0.0142, 0.6683, 0.1924], ["N", "4e", 0.021, 0.6706, 0.4445], ["N", "4e", 0.3554, 0.6327, 0.7416]], "relaxed_in": "r²SCAN", "starting_structure": "a calculated one from the Open Quantum Materials Database"}, "values": {"net_doping_per_cm3": [1e+18, 1e+19, 1e+20, 1e+21], "seebeck_coefficient_microvolt_per_K": {"300 K": [-518, -322, -148, -44], "600 K": [-622, -425, -236, -86], "900 K": [-681, -483, -288, -118]}, "seebeck_coefficient_with_scattering_by_density_of_states_microvolt_per_K": {"300 K": [-457, -261, -88, -31], "600 K": [-553, -356, -170, -62], "900 K": [-616, -419, -228, -85]}, "seebeck_coefficient_by_axis_microvolt_per_K": {"best conducting": {"300 K": [-520, -325, -151, -48], "600 K": [-625, -428, -238, -84], "900 K": [-680, -482, -288, -111]}, "second": {"300 K": [-516, -321, -146, -30], "600 K": [-616, -418, -228, -81], "900 K": [-676, -478, -284, -123]}, "third": {"300 K": [-496, -301, -134, -58], "600 K": [-624, -427, -244, -116], "900 K": [-703, -506, -314, -152]}}, "conductivity_over_relaxation_time_1e18_per_ohm_m_s": {"300 K": [0.031, 0.31, 2.9, 21], "600 K": [0.026, 0.26, 2.5, 20], "900 K": [0.023, 0.23, 2.3, 20]}, "conductivity_over_relaxation_time_by_axis_1e18_per_ohm_m_s": {"best conducting": {"300 K": [0.057, 0.57, 5.4, 41], "600 K": [0.05, 0.5, 4.9, 40], "900 K": [0.045, 0.45, 4.4, 38]}, "second": {"300 K": [0.029, 0.28, 2.7, 17], "600 K": [0.024, 0.24, 2.3, 16], "900 K": [0.021, 0.2, 2.0, 16]}, "third": {"300 K": [0.0066, 0.064, 0.53, 4.1], "600 K": [0.0051, 0.051, 0.48, 4.5], "900 K": [0.0048, 0.048, 0.47, 4.8]}}, "fermi_level_above_the_conduction_band_bottom_eV": {"300 K": [-0.09, -0.03, 0.05, 0.22], "600 K": [-0.24, -0.12, 0.01, 0.22], "900 K": [-0.42, -0.24, -0.05, 0.2]}, "conductivity_mass_in_electron_masses": {"300 K": [0.92, 0.92, 0.98, 1.4], "600 K": [1.1, 1.1, 1.1, 1.4], "900 K": [1.2, 1.2, 1.2, 1.4]}, "seebeck_mass_in_electron_masses": {"300 K": [1.2, 1.2, 1.3, 1.5], "600 K": [1.4, 1.4, 1.4, 1.5], "900 K": [1.4, 1.4, 1.4, 1.5]}, "highest_power_factor_over_relaxation_time_1e10_W_per_m_K2_s": {"300 K": 6.6, "600 K": 17, "900 K": 29}, "doping_at_that_power_factor_per_cm3": {"300 K": 2e+20, "600 K": 4e+20, "900 K": 6e+20}, "seebeck_coefficient_at_that_power_factor_microvolt_per_K": {"300 K": -108, "600 K": -143, "900 K": -154}, "gap_of_these_bands_eV": 2.31}, "ground_state": {"method": "r²SCAN", "program": "dft", "energy_above_hull_meV_per_atom": 0, "magnetic_order": "none"}, "notes_on_the_results": {"notes": ["The bands are r²SCAN's, corrected by a fit to HSE06's own levels at 48 k-points. Near the edges the fit misses a point that is left out of it by about 9 meV, on average.", "The bands have a gap of 2.31 eV, against a gap of 1.50 eV in r²SCAN with spin–orbit coupling.", "The sums count the calculated bands' states within 1.2 eV of the band edges, with BoltzTraP2's limit on the Fermi function's argument (fd._FD_XMAX) set to 60. For the second set, our script finds the mean squared velocity at each energy in bins of 0.005 meV, on up to eight randomly shifted k-meshes.", "BoltzTraP2 interpolated the bands from 618 k-points that symmetry leaves distinct, and misses further points near the edges by about 1 meV. The crystal's lattice planes lie up to 14.7 Å apart, so each k-point near a band edge was put on a line of 16 across the zone, at right angles to those planes. As a check, the sums were repeated with lines of half as many, and with a Fourier series that is smoother from one line to the next, each time with other random shifts. That changes the given tables of Seebeck coefficients and conductivities by 3% or less, with a coefficient's size taken as at least 86 μV/K and at most 500."]}, "run_times": {"this_property": ["r²SCAN+SOC single point with band energies, 7 runs (32 atoms, 20 k-points): from 27 s (bands at 6 k-points) to 2.7 min (bands at 45 k-points) on 16 vCPUs (Intel Xeon), summing to 9.1 min.", "Gaussian-process model of a hybrid's correction to the bands, 4 runs: 2 to 5 s each on 4 vCPUs (Intel Xeon), summing to 14 s.", "HSE06+SOC single point with band energies, 7 runs (32 atoms, 10 k-points, bands at 6 k-points, light settings): 2.6 to 4.3 min each on 32 vCPUs (Intel Xeon), summing to 24 min.", "r²SCAN+SOC single point with band energies, 8 runs (32 atoms, 20 k-points): from 69 s to 8.6 min (both of those: bands at 59 k-points) on 16 vCPUs (Intel Xeon), summing to 35 min.", "BoltzTraP2, band interpolation and Boltzmann transport, 3 runs (32 atoms, 18 bands): from 14 s (314 irreducible k-points) to 30 s (618 irreducible k-points) on 4 vCPUs (AMD EPYC), summing to 72 s.", "Together these used 25 vCPU-hours."]}}